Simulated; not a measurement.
{"formula": "La6PdSb2", "space_group": "P-62m", "property": "Mössbauer parameters", "of": {"nucleus": "121Sb"}, "method": {"name": "r²SCAN+rVV10", "program": "dft", "known_error": "These runs use the DFT code's usual PAW data, as the ground state did."}, "notes": ["The parameters are for atoms at rest. Velocities are for the γ ray of 37.13 keV. The coupling is eQVzz, for the ground level's tabulated quadrupole moment Q of −543 mb (Stone, IAEA, INDC(NDS)-0833, 2021).", "The hyperfine field rests on the calculated magnetic order, leaves out its orbital and dipolar parts, and isn't given as a value. At Sb in Pd₂MnSb it was 15% too large (Phys. Rev. C 13, OSTI 7362589).", "Spin–orbit coupling is left out, which can move the gradients at and beside Sb. In our tests it moved some heavy elements' by next to nothing, and Bi's in Bi₂Se₃ by over half.", "The gradients are those of the magnetic state, whose order, uneven filling of the orbitals or slight distortion can give a site a gradient or an asymmetry that the structure's symmetry forbids.", "The remaining notes are on the crystal's structure and ground state.", "r²SCAN+rVV10 can give a metal moments that are too large, or that the real one lacks, and can choose the wrong order."], "caution": "The crystal's structure or ground state is in some doubt; see the notes after the results.", "values": {"sites": {"Sb": {"isomer_shift_mm_per_s": 1.32, "quadrupole_coupling_mm_per_s": -0.37, "Vzz_1e21_V_per_m2": 0.85, "asymmetry": 0.4, "Vzz_axis": "at right angles to c", "contact_hyperfine_field_T": null}}}, "structure": {"cell": {"a": 8.769, "c": 4.238}, "sites": [["La", "3f", 0.4147, 0, 0], ["La", "3g", 0.7544, 0, 0.5], ["Pd", "1a", 0, 0, 0], ["Sb", "2d", "1/3", "2/3", 0.5]], "relaxed_in": "r²SCAN+rVV10", "starting_structure": "a calculated one from the Alexandria database"}, "ground_state": {"method": "r²SCAN+rVV10", "program": "dft", "energy_above_hull_meV_per_atom": 36, "magnetic_order": "ferrimagnetic"}, "notes_on_the_results": {"notes": ["At Sb the calculation gives a contact hyperfine field of +2.1 T, counted as positive along the crystal's net spin moment.", "By Löwdin's projections in the DFT code, Sb's valence shell holds 1.51 s and 3.74 p electrons, of which the p orbital along the axis of Vzz holds 1.24 electrons, and the two across it 1.25 each on average. These counts move charge from anions to cations, so they compare only between sites with like neighbours, and to about 0.03 electron. In our tests an imbalance of under 0.2 electron followed the gradient poorly. In a few test crystals an s electron was worth about −19 mm/s of shift, and a p electron +1.", "The isomer shift is against InSb, from the density at the nucleus by a straight line that is fitted to the measured shifts of 16 sites. How well it ranks similar crystals hasn't been tested.", "The remaining notes are on the crystal's structure and ground state.", "In its magnetic order, a distortion shifts atoms by up to 0.02 Å, which is averaged out in the structure that is given."]}, "run_times": {"this_property": ["r²SCAN+rVV10 single point with electric field gradients (9 atoms, 1,440 k-points, spin-polarised): 15 min on 16 vCPUs (Intel Xeon).", "r²SCAN+rVV10 single point with electric field gradients on a coarser k-mesh as a check (9 atoms, 660 k-points, spin-polarised): 3.1 min on 16 vCPUs (Intel Xeon).", "r²SCAN+rVV10 single point, 2 runs (9 atoms, 432 k-points, spin-polarised): 2.1 to 7.3 min each on 16 vCPUs (AMD EPYC).", "Together these used 7.2 vCPU-hours."]}}